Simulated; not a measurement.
{"formula": "WOF4", "space_group": "P-1", "property": "relaxed structure and ground state", "method": {"name": "r²SCAN+rVV10", "program": "dft", "spin_orbit_shift_from": {"band gap": "r²SCAN+rVV10+SOC", "formation energy": "r²SCAN+rVV10+SOC"}, "in_general": "The crystal is relaxed with density functional theory in a plane-wave PAW code, using r²SCAN+rVV10, with spin. That is r²SCAN, a meta-GGA functional, with the nonlocal rVV10 term for dispersion forces. DFT starts from a learned potential's guess (PET-MAD or PET-OMat) where that lies near the starting structure, and from the starting structure too where the guess goes far. A few collinear magnetic orders are tried wherever a moment survives, and the relaxation keeps the starting symmetry unless such an order lowers it. All this is at 0 K, for perfectly ordered crystals, without zero-point energy, spin–orbit coupling or a Hubbard U.", "caveats": ["The real crystal has rings of four W joined through F, with O and F mixed on outer sites. This is an ordered model of it, in P-1."]}, "values": {"volume_Å3_per_atom": 13.5, "density_g_per_cm3": 5.65, "formation_energy_eV_per_atom": -2.787, "cohesive_energy_eV_per_atom": 5.25, "band_gap_eV": 4.85, "least_direct_gap_eV": 4.85, "formation_energy_with_spin_orbit_eV_per_atom": -2.776, "band_gap_with_spin_orbit_eV": 4.8, "magnetic_order": "none"}, "structure": {"cell": {"a": 4.915, "b": 8.484, "c": 8.504, "alpha": 112.67, "beta": 94.3, "gamma": 94.47}, "sites": [["W", "2i", 0.0206, 0.1965, 0.2748], ["W", "2i", 0.2715, 0.72, 0.2447], ["O", "2i", 0.1347, 0.1704, 0.0871], ["O", "2i", 0.3781, 0.5303, 0.2196], ["F", "2i", 0.0921, 0.3473, 0.8488], ["F", "2i", 0.116, 0.5957, 0.6694], ["F", "2i", 0.1287, 0.7762, 0.4632], ["F", "2i", 0.1156, 0.9858, 0.2907], ["F", "2i", 0.3313, 0.303, 0.4267], ["F", "2i", 0.3322, 0.9144, 0.7938], ["F", "2i", 0.3569, 0.7406, 0.0469], ["F", "2i", 0.4251, 0.1291, 0.6322]], "relaxed_in": "r²SCAN+rVV10", "starting_structure": "a guess, made by exchanging O and F in an entry of the Crystallography Open Database", "before_relaxation": {"space_group": "P-1", "cell": {"a": 5.15, "b": 8.676, "c": 8.676, "alpha": 112.42, "beta": 93, "gamma": 93}, "sites": [["W", "2i", 0, 0.2059, 0.2941], ["W", "2i", 0.2649, 0.7368, 0.2368], ["O", "2i", 0.1081, 0.1684, 0.1078], ["O", "2i", 0.3448, 0.5554, 0.228], ["F", "2i", 0.0782, 0.3331, 0.8331], ["F", "2i", 0.1081, 0.6078, 0.6684], ["F", "2i", 0.1285, 0.7816, 0.4734], ["F", "2i", 0.1285, 0.9734, 0.2816], ["F", "2i", 0.3103, 0.2844, 0.4224], ["F", "2i", 0.3103, 0.9224, 0.7844], ["F", "2i", 0.3448, 0.728, 0.0554], ["F", "2i", 0.4419, 0.1355, 0.6355]]}}, "notes_on_the_results": {"notes": ["Relaxed WOF₄: space group P-1, 24 atoms in the primitive cell, 13.50 Å³ per atom, 5.65 g/cm³", "Neighbours: W1 and W2 have 1 O at 1.67 Å and 5 F (4 at 1.83 to 1.93 and 1 at 2.33 to 2.34 Å) [WOF₅ octahedron, uneven bonds, angles 78 to 102°]. O1 and O2 have 1 W at 1.67 Å. F1, F2, F5, F6, F7 and F8 have 1 W at 1.83 to 1.85 Å. F3 and F4 have 2 W (1 at 1.93 and 1 at 2.33 to 2.34 Å) (166 to 171° apart).", "The strongest bonds, judged by their lengths, form separate W₄O₄F₁₆ groups, and the shortest contact between those is F–F at 2.66 Å.", "DFT ends in this structure both from the starting structure and from a learned potential's guess.", "Formation energy: −2.787 eV per atom, from bcc W (space group Im-3m), O₂ molecules and F₂ molecules.", "Cohesive energy: 5.25 eV per atom, from free atoms. The elements' own are W 8.40, O 2.85, F 0.89. The calculated values leave out spin–orbit coupling, which lowers the cohesive energy of this crystal by 0.07 eV per atom, to 5.18. That estimate combines the change in its formation energy with those in the elements' own cohesive energies.", "Magnetism: no moments survive from a start with parallel spins.", "Band gap (r²SCAN+rVV10): 4.85 eV, direct, at a point near k = (0.43, −0.51, 0.38). The valence bands are as high at the zone-boundary point k = (0.5, −0.5, 0.5), to within 0.01 eV. Here k is in the reciprocal axes of the conventional cell.", "Band gap in r²SCAN+rVV10, with spin–orbit coupling: 4.80 eV, against 4.85 eV without it. With it the gap is direct, or nearly so.", "In r²SCAN+rVV10 the coupling raises the formation energy by 0.011 eV per atom, to −2.776."]}, "run_times": {"this_calculation": ["The learned potential PET-MAD, first guess at the structure, which DFT may not use (24 atoms): 15 s on 4 vCPUs (AMD EPYC).", "r²SCAN+rVV10 single point, 2 runs (24 atoms, 36 k-points, spin-polarised): 6 to 7 s each on 16 vCPUs (AMD EPYC).", "r²SCAN+rVV10 single point (24 atoms, 24 k-points): 9 s on 4 vCPUs (AMD EPYC).", "r²SCAN+rVV10 relaxation, 4 runs (24 atoms): from 6 s (24 k-points, 5 steps) to 21 s (36 k-points, 9 steps) on 16 vCPUs (AMD EPYC), summing to 45 s.", "r²SCAN+rVV10 single point with band energies, 3 runs (24 atoms, 36 k-points): from 7 s (bands at 38 k-points) to 17 s (bands at 137 k-points) on 16 vCPUs (AMD EPYC), summing to 32 s.", "r²SCAN+rVV10+SOC single point with band energies (24 atoms, 24 k-points, bands at 14 k-points): 14 s on 16 vCPUs (AMD EPYC).", "Together these used 29 vCPU-minutes."]}}